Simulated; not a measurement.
{"formula": "LaAgOTe", "space_group": "P4/nmm", "property": "point defect", "of": {"defect": "La on Ag's site"}, "method": {"name": "r²SCAN supercell at one k-point, searched from several starting structures in PBEsol, corrected for its size, and set against HSE06's band edges", "program": "VASP 6.6.1, with our DFT code for the band edges and the permittivity, and pydefect 0.10.1 for the correction"}, "notes": ["Charges from +2 to −4 were calculated, in a supercell of 48 atoms whose images lie 9.5 Å apart. There, at one mean-value k-point, away from Γ, VASP relaxed 32 defect structures with PBEsol, and then, with r²SCAN, the best at each charge that the defect held. A relaxation stops, often at its first step in the second functional, once it is predicted to gain under 4 meV more in the first or 8 meV in the second, and that gain is counted. One that runs out of steps may have up to 50 meV left. The size correction (after Kumagai and Oba) uses a static permittivity of 17 to 21 by axis.", "O₂ is taken as no richer than at 1000 K and 1 bar, and all else is at 0 K.", "The remaining notes are on the crystal's structure and ground state.", "r²SCAN puts Cu's and Ag's filled d levels too high, so such a compound's gap is typically 0.6 to 1.1 eV too narrow, and can close.", "With spin–orbit coupling a gap in r²SCAN is usually too narrow, so it needn't be nearer the real one than the gap without."], "values": {"host_band_gap_eV": 2.4, "stable_charges": [2, 1, 0, -1, -2, -3, -4], "transition_levels": [{"charges": "+2/+1", "above_valence_band_eV": 1.32, "below_conduction_band_eV": 1.07}, {"charges": "+1/0", "above_valence_band_eV": 1.58, "below_conduction_band_eV": 0.82}, {"charges": "0/-1", "above_valence_band_eV": 1.65, "below_conduction_band_eV": 0.75}, {"charges": "-1/-2", "above_valence_band_eV": 1.71, "below_conduction_band_eV": 0.69}, {"charges": "-2/-3", "above_valence_band_eV": 2.07, "below_conduction_band_eV": 0.33}, {"charges": "-3/-4", "above_valence_band_eV": 2.17, "below_conduction_band_eV": 0.23}], "formation_energy_with_fermi_level_at_valence_band_top_eV": {"+2": 1.4, "+1": 2.72, "0": 4.3, "-1": 5.95, "-2": 7.66, "-3": 9.72, "-4": 11.89}, "formation_energy_with_fermi_level_in_mid_gap_eV": 3.8, "growth_for_these_energies": {"favours_the_defect": "most", "chemical_potentials_from_elements_at_0_K_eV": {"La": -4.16, "Ag": 0.0}, "in_equilibrium_with": ["elemental Ag", "solid La₂O₂Te from the Materials Project", "solid LaAgTe₂ from Alexandria"]}, "opposite_growth": {"chemical_potentials_from_elements_at_0_K_eV": {"La": -6.23, "Ag": -0.15}, "in_equilibrium_with": ["elemental Te", "solid Ag₂Te from our own calculations", "solid La₆TeO₁₂ (structure by analogy)"], "adds_to_formation_energy_eV": 1.91}, "unpaired_electrons": {"+2": 0, "+1": 1, "0": 2, "-1": 1, "-2": 0, "-3": 1, "-4": 0}, "capture_of_a_carrier": {"charge_before": 1, "captures": "hole", "zero_phonon_line_eV": 1.32, "relaxation_energy_eV": 0.43, "mean_phonon_energy_meV": 15, "huang_rhys_factor": 29.0, "classical_barrier_to_nonradiative_capture_eV": 0.47, "emission_peak_if_radiative_eV": 0.9, "emission_width_at_300_K_eV": 0.35}}, "structure": {"origin_choice": 2, "cell": {"a": 4.236, "c": 9.983}, "sites": [["Ag", "2a", 0.75, 0.25, 0], ["La", "2c", 0.25, 0.25, 0.3838], ["O", "2b", 0.75, 0.25, 0.5], ["Te", "2c", 0.25, 0.25, 0.802]], "relaxed_in": "r²SCAN", "starting_structure": "a calculated one, made by putting other elements into a structure from the Materials Project or the Crystallography Open Database and relaxing it with the learned potential PET-OMat"}, "ground_state": {"method": "r²SCAN", "program": "our DFT code", "energy_above_hull_meV_per_atom": 0, "magnetic_order": "none"}, "notes_on_the_results": {"notes": ["Aligned by the mean electrostatic potential, HSE06's valence-band top lies 0.30 eV below r²SCAN's, and its conduction-band bottom 0.08 eV above r²SCAN's, whose gap is 2.01 eV with the supercell's settings. These values leave out spin–orbit coupling, which narrows the ground state's gap by 0.23 eV. Unless it is said below, a deep level stays put while those edges move, so its depth changes by that edge's shift.", "At a charge of +2, it has 4 Te at 2.98 to 3.02 Å and 4 Ag at 3.23 to 3.32 Å, where Ag had 4 Te at 2.90 Å and 4 Ag at 3.00 Å. At a charge of +1, with one unpaired electron and 48% of the atoms' spin on one La, one Ag and one Te, it has 4 Te at 3.01 to 3.07 Å and 5 Ag at 3.21 to 3.50 Å, where Ag had 4 Te at 2.90 Å and 4 Ag at 3.00 Å, and one Ag atom has moved 1.0 Å towards the defect's site. At a charge of 0, with two unpaired electrons, it has 4 Te at 3.07 to 3.10 Å and 6 Ag at 3.22 to 3.56 Å, where Ag had 4 Te at 2.90 Å and 4 Ag at 3.00 Å, and 2 Ag atoms have moved 0.9 to 1.0 Å towards the defect's site. At a charge of −1, with one unpaired electron and 55% of the atoms' spin on one La, two Ag and one Te, it has 4 Te at 3.05 to 3.13 Å and 6 Ag at 3.16 to 3.62 Å, where Ag had 4 Te at 2.90 Å and 4 Ag at 3.00 Å, and 2 Ag atoms have moved 1.1 to 1.2 Å towards the defect's site. At a charge of −2, it has 4 Te at 3.09 to 3.15 Å and 6 Ag at 3.14 to 3.73 Å, where Ag had 4 Te at 2.90 Å and 4 Ag at 3.00 Å, and 2 Ag atoms have moved 1.2 to 1.3 Å towards the defect's site.", "At a charge of +1 the defect can capture a hole from the valence-band top, which frees 1.32 eV. The atoms then move, by 9.7 amu^½ Å in mass-weighted distance, and give 0.43 eV to phonons, so the emission peaks at 0.90 eV. Of that relaxation, 0.12 eV is the correction for the cell's size, mostly for the ions' polarisation beyond it. The motion and its forces are only those within the cell. By the forces that set off that motion, the phonons' mean energy is 15 meV, and so the Huang–Rhys factor is 29. That makes the band 0.19 eV wide at half its height in the cold, and 0.35 eV at 300 K. The two states' parabolas cross 0.47 eV up, which is the classical barrier to capture without light. Any error in HSE06's gap passes into these energies. Stiff modes rule the phonons' mean energy, so the Huang–Rhys factor is a lower bound. In our tests in GaN, this method's emission peaks were 0.15 to 0.9 eV too low.", "Where La has a partly filled d or f shell, its levels are less sure, since r²SCAN misplaces such a shell. Much of the conduction-band bottom lies on La, whose 4f levels r²SCAN misplaces, so the defect's levels are less sure than usual. That near the conduction-band bottom, and at so high a charge, (−3/−4) may not lie in the gap at all, given the error of the correction for the cell's size.", "The charges 0, −1 and −3 are stable by 0.05 eV at most, which is within this method's error, so they may not all be stable. Its structure at a charge of −3 and −4 isn't described here, and may differ by bonds that are broken or made. Each charge's spin was chosen at a k-point that splits degenerate levels, and in PBEsol unless another came close there, so a higher one may be the true one. This La has its usual valence at a charge of +2, so at −2, −3 and −4 the last electrons may be trapped on the host's atoms beside it. Only the nearest neighbours are listed, so longer bonds may be left out."], "on_the_method": {"known_error": "This sort of defect wasn't checked systematically, but donors' levels deeper than 0.1 eV were 0.4 eV from measured ones on average, and anion vacancies' 0.6 eV; formation energies were 0.5 eV off for Schottky and Frenkel pairs, nearly all in halides, and a like calculation of neutral oxygen vacancies was 0.8 eV off."}}, "run_times": {"this_property": ["Our DFT code, r²SCAN single point (8 atoms, 64 k-points): 4 s on 4 vCPUs (AMD EPYC).", "Our DFT code, HSE06 single point with band energies (8 atoms, 64 k-points, bands at 2 k-points): 66 s on 16 vCPUs (Intel Xeon).", "Our DFT code, r²SCAN single point with band energies (8 atoms, 147 k-points, bands at 4 k-points): 6 s on 4 vCPUs (AMD EPYC).", "Our DFT code, r²SCAN DFPT Γ-point phonons, permittivity and Born charges with their ground state (8 atoms, 100 k-points, further k-points of its own for the field's response): 32 s on 16 vCPUs (AMD EPYC).", "pydefect, finite-size charge corrections, 37 runs: 2 to 4 s each on 4 vCPUs, summing to 90 s.", "Its runs, timed or not, include those on the perfect crystal, and any on an element, but not those behind its hull of competing phases."]}}